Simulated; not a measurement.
{"formula": "RuO2", "space_group": "Pbcn", "property": "magnetic moments under pressure", "method": {"name": "r²SCAN, from cells of slightly less and more volume with the shape and atoms relaxed, at 0 K", "program": "dft", "known_error": "In our tests of r²SCAN on three strongly magnetic metals, the net moment's fall with pressure was within 12% of the measured one in two of them, but three times too small in YFe₂, and in 29 crystals whose d ln m/d ln V was 1 or more, another meta-GGA found no magnetic order in half, and typically differed by a factor of two in the rest."}, "notes": ["The remaining notes are on the crystal's structure and ground state.", "Without a U, r²SCAN can turn an insulating oxide or halide with moments into a metal.", "r²SCAN can give a metal moments that are too large, or that the real one lacks, and can choose the wrong order."], "caution": "The crystal's structure or ground state is in some doubt; see the notes after the results.", "structure": {"cell": {"a": 4.349, "b": 5.575, "c": 5.119}, "sites": [["Ru", "4c", 0, 0.1442, 0.25], ["O", "8d", 0.2375, 0.1155, 0.5819]], "relaxed_in": "r²SCAN", "starting_structure": "a calculated one from the Open Quantum Materials Database"}, "values": {"log_moment_slope_with_log_volume": 1.55, "hydrostatic_bulk_modulus_GPa": 245}, "measured": ["Measured on RuO2 (P42/mnm): bulk modulus 270 GPa (single crystal, high-pressure single-crystal X-ray diffraction).", "Measured on RuO2 (phase not stated): bulk modulus 270 GPa (isothermal).", "Measured on RuO2 (phase not stated): bulk modulus 270 GPa (single crystal, isothermal, K' assumed 4, diamond anvil cell XRD)."], "ground_state": {"method": "r²SCAN", "program": "dft", "energy_above_hull_meV_per_atom": 49, "magnetic_order": "antiferromagnetic"}, "notes_on_the_results": {"notes": ["With 2% less and more volume (steps of 0.02 in ln V), and the shape and atoms relaxed, in the same magnetic order, the pressure changes by +5.09 and −4.70 GPa, which is a bulk modulus of 245 GPa. Each 1% of volume changes a by 0.64%, b by 0.17% and c by 0.19%.", "The integral of the spin density's size, which is 0.42 μB per atom, changes by −3.15% when squeezed and by +3.05% when stretched, so d ln m/d ln V is 1.55.", "The remaining notes are on the crystal's structure and ground state.", "The crystal lies 49 meV per atom above another structure of this formula, a measured one (COD 9007541) in space group P4_2/mnm.", "The ground state leaves out spin–orbit coupling, which is strong on Ru, and can change or remove the moments, and with them the order and any gap."]}, "run_times": {"this_property": ["r²SCAN relaxation in a fixed cell, 6 runs (12 atoms, 672 k-points, spin-polarised): from 20 s (1 step) to 60 s (4 steps) on 16 vCPUs, summing to 3.9 min."]}}